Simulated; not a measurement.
{"molecule": "MoCl4(NH2)", "what": "How amidotetrachloromolybdenum ionises, takes up an electron and breaks into ions, in the gas", "formula": "H2Cl4MoN", "ligands": {"NH2": "amido"}, "about": "Each species is calculated as one molecule in vacuum, in its lowest form found. Molecules are chosen to fill series, and some have never been made.", "series": ["The ions of MCl4(NH2), in the gas", "The ions of MoCl4X, in the gas", "The ions of MoClₙ(NH2), in the gas", "Ions by the loss of Cl from MCl4(NH2), in the gas", "Ions by the loss of Cl from MoCl4X, in the gas", "Ions by the loss of Cl from MoClₙ(NH2), in the gas", "Ions by the loss of NH2 from MCl4(NH2), in the gas", "Ions by the loss of X from MoCl4X, in the gas", "Ions by the loss of NH2 from MoClₙ(NH2), in the gas"], "method": {"program": "PySCF 2.15.1, with density fitting. Our own code converges most of its orbitals, by direct minimisation, moves the atoms, and does some of its sums in a faster order.", "structures": "Relaxed in ωB97X-D3(BJ) and def2-TZVP (def2-SVP on C and H past 12 atoms), with core potentials beyond Kr, and with diffuse s and p functions for an anion. Differences of its forces gave the harmonic vibrations. Hirshfeld's charges and spins rest on spherical, spin-restricted Hartree–Fock atoms in their ground configurations, with fractional fillings.", "search": "A neutral's shapes, conformers and spins were searched with the learned potential OrbMol-v2, and then with DFT. Each ion was relaxed in its likely spins, first in def2-SVP, from the neutral's structure, from forms that the potential proposed and, with up to 8 atoms, from stretched and bent ones. It's the lowest form that any start reached, even if its bonds changed. Other isomers weren't searched for, and may lie lower.", "energies": "Differences of single points on those structures, with all electrons and scalar relativity (X2C), in x2c-TZVPPall with diffuse s, p and d functions (on H, x2c-TZVPall with a diffuse s). Each electronic state is the lowest found in ωB97X-D3(BJ), and the other methods start from it. Open shells are unrestricted, and so is a singlet where that was found to lower it. The main method is ωB97M-V, whose VV10 term is added after convergence, and B2GP-PLYP is a double hybrid. Each species has the spin that is lowest in ωB97M-V, unless all three other functionals put another lower. PBE0, and r²SCAN more so, tend to spread a hole or an extra electron too widely, which makes such ions too stable. An anion counts only if it holds its electron, in ωB97M-V and at its own structure, since the energy of one that doesn't depends on the basis.", "CCSD(T)": "On BHandHLYP's determinant of the same state, in x2c-QZVPPall with diffuse s to f functions (on H, x2c-TZVPPall with diffuse s and p). The empty orbitals are cut to the natural ones with fillings over about 10⁻⁴, and MP2 adds the rest. The valence is correlated, with the outer core of groups 1 to 12 and the filled d shell of groups 13 and 14. It isn't extrapolated to a complete basis.", "shared_terms": "Every method's value includes the same spin–orbit shift, from two-component X2C with Boettger's screening, in a split-valence basis, with 30% exact and 70% non-collinear Slater exchange, whose spin part is scaled where a transition metal's spin would otherwise change. In tests that scaling itself lowered a state by up to 0.14 eV (2% of an ionisation energy), and which states had it isn't recorded. The shift can also miss much of a degenerate level's lowering, which matters most in small radicals of heavy metals. Adiabatic values and thresholds are for 0 K, with the same unscaled zero-point energies. Vertical ones have none. An affinity is positive where the anion lies below the neutral.", "neutrals_whose_search_was_refined_in_PBE0-D3(BJ)_in_dft": ["MoCl4(NH2)", "MoCl3(NH2)", "MoCl4", "NH2"]}, "checks_against_measurements": ["On 24 measured vertical ionisation energies of transition metals' compounds (d⁰ and d¹⁰ halides and oxides, metallocenes and two carbonyls), ωB97M-V is off by a mean of 0.22 eV (2.3%), which passes the limit of 5% that was set beforehand, as do its trends. It had no case like this one, so this counts as unchecked.", "On 23 measured adiabatic ionisation energies of transition metals' compounds (small oxides, carbonyls, Cp compounds and three monofluorides), ωB97M-V is off by a mean of 0.22 eV (2.9%), which passes the limit of 5% that was set beforehand, as do its trends. It had no case like this one, so this counts as unchecked.", "On 36 measured adiabatic electron affinities of transition metals' compounds (mostly oxides and carbonyls, with only two halides), ωB97M-V is off by a mean of 0.20 eV (9.8%), which passes the limit of 12% that was set beforehand, as do its trends. It had no case like this one, so this counts as unchecked.", "On 14 measured vertical detachment energies (two thirds of them of metal halides' closed-shell anions), ωB97M-V is off by a mean of 0.13 eV (2.7%), but that is too few to judge. It gave no value for 1 more. Its mean signed error is -2.0%, and its largest is 0.22 eV. Its differences between related molecules are 17% off, and 5 of the 5 that are clearly not zero have the right sign. The other methods' mean errors are PBE0-D3(BJ) 11.1% on 14, r²SCAN-D4 15.0% on 14, B2GP-PLYP-D3(BJ) 5.4% on 14, CCSD(T) 1.2% on 14.", "On 16 measured thresholds of dissociative ionisation (of halomethanes, three hydrides and three carbonyls), ωB97M-V is off by a mean of 0.25 eV (2.1%), which passes the limit of 3% that was set beforehand, as do its trends. It had no case like this one, so this counts as unchecked.", "Vertical affinities and the other thresholds have no check of their own."], "check_of_the_search": "120 of these molecules, of up to 25 atoms, were drawn at random and calculated again from other starts, with twice the search. Of 63 main-group ones, 59 kept their ionisation energies and adiabatic affinity within 0.05 eV (about 0.5% of an ionisation energy), and in 1 a value changed by over 0.2 eV or only one search found the ion. Of 57 with a transition metal, 54 kept their ionisation energies and adiabatic affinity within 0.05 eV (about 0.5% of an ionisation energy), and in none a value changed by over 0.2 eV or only one search found the ion.", "check_in_a_second_code": "Psi4 1.11 repeated ωB97M-V's single points for 56 small molecules drawn at random, from its own first guess and with no search for the electronic state. Of 99 adiabatic ionisation energies and affinities, 88 agree within 0.02 eV (about 0.2% of an ionisation energy, or 1% of an affinity), and 9 differ by over 0.1 eV. In 8 of those Psi4's total energies are the higher, as they would be if it stopped in a higher state. The median difference is 0.3 meV. ", "doubts": ["Some of these results are doubtful; see the notes after them."], "ionisation": {"vertical_ionisation_energy": {"eV": {"ωB97M-V": 9.37, "PBE0-D3(BJ)": 9.09, "r²SCAN-D4": 8.74, "B2GP-PLYP-D3(BJ)": 8.73, "CCSD(T)": 9.0}, "agreement": "They agree on its sign, and span 0.64 eV (7% of ωB97M-V's).", "of_which_eV": {"spin–orbit": 0.01}}, "adiabatic_ionisation_energy": {"eV": {"ωB97M-V": 9.2, "PBE0-D3(BJ)": 8.94, "r²SCAN-D4": 8.68, "B2GP-PLYP-D3(BJ)": 8.65, "CCSD(T)": 8.9}, "agreement": "They agree on its sign, and span 0.55 eV (6% of ωB97M-V's).", "of_which_eV": {"zero-point": 0.03, "spin–orbit": 0.01}}, "the_ion's_relaxation_from_the_neutral's_structure_in_ωB97M-V_eV": -0.2, "the_orbital_that_is_emptied_in_ωB97M-V": {"percent_on": {"Mo 4d": 62, "Cl 3p": 32}, "rms_radius_Å": 1.7, "without_that_electron_it_is_a": "singlet"}}, "attachment": {"vertical_electron_affinity": {"eV": {"ωB97M-V": 3.59, "PBE0-D3(BJ)": 3.35, "r²SCAN-D4": 3.08, "B2GP-PLYP-D3(BJ)": 3.25, "CCSD(T)": 3.43}, "agreement": "They agree on its sign, and span 0.51 eV (14% of ωB97M-V's).", "of_which_eV": {"spin–orbit": -0.01}}, "adiabatic_electron_affinity": {"eV": {"ωB97M-V": 3.93, "PBE0-D3(BJ)": 3.64, "r²SCAN-D4": 3.43, "B2GP-PLYP-D3(BJ)": 3.57, "CCSD(T)": 3.77}, "agreement": "They agree on its sign, and span 0.50 eV (13% of ωB97M-V's).", "of_which_eV": {"zero-point": 0.03, "spin–orbit": -0.01}}, "anion's_vertical_detachment_energy": {"eV": {"ωB97M-V": 4.12, "PBE0-D3(BJ)": 3.84, "r²SCAN-D4": 3.53, "B2GP-PLYP-D3(BJ)": 3.72, "CCSD(T)": 3.91}, "agreement": "They agree on its sign, and span 0.59 eV (14% of ωB97M-V's).", "of_which_eV": {"spin–orbit": -0.01}}, "the_ion's_relaxation_from_the_neutral's_structure_in_ωB97M-V_eV": -0.32, "the_extra_electron's_orbital_in_the_relaxed_anion_in_ωB97M-V": {"percent_on": {"Mo 4d": 66, "Cl 3p": 30}, "rms_radius_Å": 1.7, "without_that_electron_it_is_a": "doublet"}}, "breaking": {"a_threshold_is": "The least energy that an electron has to bring, for two parts at rest in their lowest forms. An ion can appear later than that, since no barrier or rate of breaking is calculated, and attachment happens only at the molecule's resonances, which aren't calculated either. A negative threshold means that the step gives out energy. To break a bond into neutrals or an ion pair, an electron usually has to excite the molecule first, which can take several eV more than the energy given. Only the breaks that are listed were calculated, and another, such as one within a ligand or the loss of H2 or HX, may need less.", "breaks": [{"parts": [{"species": "MoCl3(NH2)", "name": "amidotrichloromolybdenum", "spins": {"MoCl3(NH2)": "triplet", "MoCl3(NH2)⁺": "doublet", "MoCl3(NH2)⁻": "quartet"}, "in_ωB97M-V_eV": {"adiabatic ionisation energy": 8.15, "adiabatic electron affinity": 2.51}}, {"species": "Cl", "name": "chlorine atom", "spins": {"Cl": "doublet", "Cl⁺": "triplet", "Cl⁻": "singlet"}, "in_ωB97M-V_eV": {"adiabatic ionisation energy": 12.99, "adiabatic electron affinity": 3.59}}], "thresholds": [{"bond dissociation energy at 0 K": "MoCl4(NH2) → MoCl3(NH2) + Cl", "eV": {"ωB97M-V": 2.33, "PBE0-D3(BJ)": 2.5, "r²SCAN-D4": 2.74, "B2GP-PLYP-D3(BJ)": 2.64, "CCSD(T)": 2.51}, "agreement": "They agree on its sign, and span 0.41 eV (18% of ωB97M-V's).", "of_which_eV": {"zero-point": -0.08, "spin–orbit": -0.03}}, {"dissociative ionisation": "e⁻ + MoCl4(NH2) → MoCl3(NH2)⁺ + Cl + 2 e⁻", "eV": {"ωB97M-V": 10.48, "PBE0-D3(BJ)": 10.47, "r²SCAN-D4": 10.53, "B2GP-PLYP-D3(BJ)": 10.46, "CCSD(T)": 10.48}, "agreement": "They agree on its sign, and span 0.07 eV (1% of ωB97M-V's).", "of_which_eV": {"zero-point": -0.07, "spin–orbit": -0.03}, "dissociation_energy_of_MoCl4(NH2)⁺_into_these_in_ωB97M-V_eV": 1.28}, {"dissociative ionisation": "e⁻ + MoCl4(NH2) → MoCl3(NH2) + Cl⁺ + 2 e⁻", "eV": {"ωB97M-V": 15.32, "PBE0-D3(BJ)": 15.47, "r²SCAN-D4": 15.77, "B2GP-PLYP-D3(BJ)": 15.52, "CCSD(T)": 15.41}, "agreement": "They agree on its sign, and span 0.45 eV (3% of ωB97M-V's).", "of_which_eV": {"zero-point": -0.08, "spin–orbit": -0.01}, "dissociation_energy_of_MoCl4(NH2)⁺_into_these_in_ωB97M-V_eV": 6.12}, {"dissociative attachment": "e⁻ + MoCl4(NH2) → MoCl3(NH2)⁻ + Cl", "eV": {"ωB97M-V": -0.18, "PBE0-D3(BJ)": 0.2, "r²SCAN-D4": 0.56, "B2GP-PLYP-D3(BJ)": 0.34, "CCSD(T)": 0.06}, "agreement": "They disagree on its sign, and span 0.74 eV (411% of ωB97M-V's).", "of_which_eV": {"zero-point": -0.1, "spin–orbit": -0.03}, "dissociation_energy_of_MoCl4(NH2)⁻_into_these_in_ωB97M-V_eV": 3.76}, {"dissociative attachment": "e⁻ + MoCl4(NH2) → MoCl3(NH2) + Cl⁻", "eV": {"ωB97M-V": -1.26, "PBE0-D3(BJ)": -1.02, "r²SCAN-D4": -0.83, "B2GP-PLYP-D3(BJ)": -0.87, "CCSD(T)": -1.01}, "agreement": "They agree on its sign, and span 0.43 eV (34% of ωB97M-V's).", "of_which_eV": {"zero-point": -0.08, "spin–orbit": 0.01}, "dissociation_energy_of_MoCl4(NH2)⁻_into_these_in_ωB97M-V_eV": 2.68}, {"ion pair": "e⁻ + MoCl4(NH2) → MoCl3(NH2)⁺ + Cl⁻ + e⁻", "eV": {"ωB97M-V": 6.89, "PBE0-D3(BJ)": 6.95, "r²SCAN-D4": 6.96, "B2GP-PLYP-D3(BJ)": 6.95, "CCSD(T)": 6.96}, "agreement": "They agree on its sign, and span 0.07 eV (1% of ωB97M-V's).", "of_which_eV": {"zero-point": -0.07, "spin–orbit": 0.01}}]}, {"parts": [{"species": "MoCl4", "name": "molybdenum tetrachloride", "spins": {"MoCl4": "triplet", "MoCl4⁺": "doublet", "MoCl4⁻": "quartet"}, "in_ωB97M-V_eV": {"adiabatic ionisation energy": 8.97, "adiabatic electron affinity": 2.92}}, {"species": "NH2", "name": "amino radical", "spins": {"NH2": "doublet", "NH2⁺": "triplet", "NH2⁻": "singlet"}, "in_ωB97M-V_eV": {"adiabatic ionisation energy": 11.11, "adiabatic electron affinity": 0.67}}], "thresholds": [{"bond dissociation energy at 0 K": "MoCl4(NH2) → MoCl4 + NH2", "eV": {"ωB97M-V": 2.04, "PBE0-D3(BJ)": 2.11, "r²SCAN-D4": 2.2, "B2GP-PLYP-D3(BJ)": 2.3, "CCSD(T)": 2.25}, "agreement": "They agree on its sign, and span 0.26 eV (13% of ωB97M-V's).", "of_which_eV": {"zero-point": -0.22, "spin–orbit": 0.0}}, {"dissociative ionisation": "e⁻ + MoCl4(NH2) → MoCl4⁺ + NH2 + 2 e⁻", "eV": {"ωB97M-V": 11.01, "PBE0-D3(BJ)": 10.91, "r²SCAN-D4": 10.82, "B2GP-PLYP-D3(BJ)": 10.9, "CCSD(T)": 11.04}, "agreement": "They agree on its sign, and span 0.22 eV (2% of ωB97M-V's).", "of_which_eV": {"zero-point": -0.2, "spin–orbit": 0.0}, "dissociation_energy_of_MoCl4(NH2)⁺_into_these_in_ωB97M-V_eV": 1.81}, {"dissociative ionisation": "e⁻ + MoCl4(NH2) → MoCl4 + NH2⁺ + 2 e⁻", "eV": {"ωB97M-V": 13.15, "PBE0-D3(BJ)": 13.2, "r²SCAN-D4": 13.29, "B2GP-PLYP-D3(BJ)": 13.38, "CCSD(T)": 13.37}, "agreement": "They agree on its sign, and span 0.23 eV (2% of ωB97M-V's).", "of_which_eV": {"zero-point": -0.28, "spin–orbit": 0.0}, "dissociation_energy_of_MoCl4(NH2)⁺_into_these_in_ωB97M-V_eV": 3.95}, {"dissociative attachment": "e⁻ + MoCl4(NH2) → MoCl4⁻ + NH2", "eV": {"ωB97M-V": -0.88, "PBE0-D3(BJ)": -0.58, "r²SCAN-D4": -0.3, "B2GP-PLYP-D3(BJ)": -0.37, "CCSD(T)": -0.58}, "agreement": "They agree on its sign, and span 0.58 eV (66% of ωB97M-V's).", "of_which_eV": {"zero-point": -0.25, "spin–orbit": 0.0}, "dissociation_energy_of_MoCl4(NH2)⁻_into_these_in_ωB97M-V_eV": 3.05}, {"dissociative attachment": "e⁻ + MoCl4(NH2) → MoCl4 + NH2⁻", "eV": {"ωB97M-V": 1.37, "PBE0-D3(BJ)": 1.57, "r²SCAN-D4": 1.67, "B2GP-PLYP-D3(BJ)": 1.65, "CCSD(T)": 1.53}, "agreement": "They agree on its sign, and span 0.30 eV (22% of ωB97M-V's).", "of_which_eV": {"zero-point": -0.23, "spin–orbit": 0.0}, "dissociation_energy_of_MoCl4(NH2)⁻_into_these_in_ωB97M-V_eV": 5.3}, {"ion pair": "e⁻ + MoCl4(NH2) → MoCl4⁻ + NH2⁺ + e⁻", "eV": {"ωB97M-V": 10.22, "PBE0-D3(BJ)": 10.51, "r²SCAN-D4": 10.78, "B2GP-PLYP-D3(BJ)": 10.71, "CCSD(T)": 10.54}, "agreement": "They agree on its sign, and span 0.56 eV (5% of ωB97M-V's).", "of_which_eV": {"zero-point": -0.31, "spin–orbit": 0.0}}]}], "notes": ["In ωB97M-V the lowest dissociative ionisation here is e⁻ + MoCl4(NH2) → MoCl3(NH2)⁺ + Cl + 2 e⁻, at 10.48 eV. It's the lowest in the other methods too.", "In ωB97M-V the lowest dissociative attachment here is e⁻ + MoCl4(NH2) → MoCl3(NH2) + Cl⁻, at -1.26 eV. It's the lowest in the other methods too."]}, "structures": [{"species": "MoCl4(NH2)", "spin": "doublet", "⟨S²⟩_in_ωB97M-V": 0.76, "in_ωB97X-D3(BJ)": {"parts": [{"part": "Mo", "count": 1, "Hirshfeld_charge_e": 0.7, "Hirshfeld_spin": 0.8}, {"part": "Cl", "count": 2, "distances_Å": {"Mo–Cl": 2.299}, "Hirshfeld_charge_e": -0.21, "Hirshfeld_spin": 0.08}, {"part": "Cl", "count": 2, "distances_Å": {"Mo–Cl": 2.234}, "Hirshfeld_charge_e": -0.14, "Hirshfeld_spin": 0.01}, {"part": "NH2", "count": 1, "distances_Å": {"Mo–N": 1.864}, "Hirshfeld_charge_e": 0.0, "Hirshfeld_spin": 0.02}], "angles_degrees": {"Cl–Mo–Cl": [91, 129, 174], "Cl–Mo–N": [87, 115, 116]}, "zero_point_energy_eV": 0.881, "harmonic_wavenumbers_cm⁻¹": "59 89 164 173 176 182 263 335 388 416 438 568 594 788 807 1539 3556 3680", "atoms_Å": "Mo 0.000 0.000 0.000; Cl -1.671 1.104 -1.128; Cl -1.490 -1.098 1.252; Cl 1.048 1.927 0.430; Cl 1.737 -1.206 0.902; N 0.425 -0.803 -1.627; H -0.082 -0.596 -2.477; H 1.179 -1.471 -1.716"}}, {"species": "MoCl4(NH2)⁺", "spin": "singlet", "spins_relaxed": ["singlet", "triplet"], "starts_relaxed": {"by the learned potential": 44, "by DFT": 17}, "in_ωB97X-D3(BJ)": {"parts": [{"part": "Mo", "count": 1, "Hirshfeld_charge_e": 0.83}, {"part": "Cl", "count": 2, "distances_Å": {"Mo–Cl": 2.219}, "Hirshfeld_charge_e": 0.01}, {"part": "Cl", "count": 2, "distances_Å": {"Mo–Cl": 2.177}, "Hirshfeld_charge_e": 0.04}, {"part": "NH2", "count": 1, "distances_Å": {"Mo–N": 1.889}, "Hirshfeld_charge_e": 0.08}], "angles_degrees": {"Cl–Mo–Cl": [94, 119, 164], "Cl–Mo–N": [82, 120, 121]}, "zero_point_energy_eV": 0.907, "harmonic_wavenumbers_cm⁻¹": "60 101 167 173 183 187 368 388 450 462 504 525 586 784 889 1574 3560 3676", "atoms_Å": "Mo 0.000 0.000 0.000; Cl -1.579 0.951 -1.236; Cl -1.402 -0.775 1.475; Cl 1.030 1.877 0.398; Cl 1.687 -1.254 0.713; N 0.315 -0.950 -1.602; H -0.223 -0.800 -2.444; H 1.037 -1.653 -1.692"}}, {"species": "MoCl4(NH2)⁻", "spin": "triplet", "⟨S²⟩_in_ωB97M-V": 2.01, "spins_relaxed": ["singlet", "triplet"], "electronic_energies_of_other_low_spins_over_this_one_eV": {"singlet": {"ωB97M-V": 0.36, "PBE0-D3(BJ)": 0.36, "r²SCAN-D4": 0.39, "B2GP-PLYP-D3(BJ)": 0.38, "note": "This is a mixture of spins (⟨S²⟩ is 0.99 in ωB97M-V), so the pure singlet's gap may differ much. It's probably about twice as large."}}, "starts_relaxed": {"by the learned potential": 44, "by DFT": 15}, "in_ωB97X-D3(BJ)": {"parts": [{"part": "Mo", "count": 1, "Hirshfeld_charge_e": 0.53, "Hirshfeld_spin": 1.67}, {"part": "Cl", "count": 2, "distances_Å": {"Mo–Cl": 2.4}, "Hirshfeld_charge_e": -0.4, "Hirshfeld_spin": 0.1}, {"part": "Cl", "count": 2, "distances_Å": {"Mo–Cl": 2.303}, "Hirshfeld_charge_e": -0.3, "Hirshfeld_spin": 0.06}, {"part": "NH2", "count": 1, "distances_Å": {"Mo–N": 1.885}, "Hirshfeld_charge_e": -0.12, "Hirshfeld_spin": 0.01}], "angles_degrees": {"Cl–Mo–Cl": [91, 125, 174], "Cl–Mo–N": [87, 117]}, "zero_point_energy_eV": 0.851, "harmonic_wavenumbers_cm⁻¹": "80 114 142 147 150 164 233 292 327 365 407 487 565 742 748 1515 3566 3692", "atoms_Å": "Mo 0.000 0.000 0.000; Cl -1.756 1.136 -1.177; Cl -1.508 -0.919 1.479; Cl 1.140 1.976 0.321; Cl 1.801 -1.264 0.960; N 0.326 -0.942 -1.600; H -0.219 -0.782 -2.435; H 1.052 -1.639 -1.671"}}], "notes_on_the_results": {"doubts": ["ωB97M-V is 0.37 eV from CCSD(T) for the vertical ionisation energy, so the main value is unsure.", "CCSD(T) is unsure, since its triples move it by 0.86 eV for e⁻ + MoCl4(NH2) → MoCl4⁻ + NH2⁺ + e⁻ (and over 0.6 eV for the vertical ionisation energy and 3 more thresholds)."]}, "run_times": ["ωB97X-D3(BJ) relaxations of a neutral species, with its vibrations, and its single points in four functionals and with spin–orbit coupling, and its ions at that structure, its Hartree–Fock orbitals and its dipole in small fields, in PySCF, 3 runs (5 to 8 atoms): 1,168 to 1,408 s each on 8 vCPUs (AMD EPYC).", "CCSD(T) in a quadruple-zeta basis, in PySCF, 6 runs (8 atoms): 669 to 7,777 s each on 32 vCPUs (AMD EPYC).", "search over the ions' shapes, conformers and spins, with the learned potential OrbMol-v2, 4 runs (3 to 8 atoms): 16 to 51 s each on 4 vCPUs (AMD EPYC, Intel Xeon).", "ωB97X-D3(BJ) relaxations of a cation, with its vibrations, and its single points in four functionals and with spin–orbit coupling, in PySCF, 3 runs (5 to 8 atoms): 556 to 1,906 s each on 8 vCPUs (AMD EPYC).", "ωB97X-D3(BJ) relaxations of an anion, with its vibrations, and its single points in four functionals and with spin–orbit coupling, in PySCF, 3 runs (5 to 8 atoms): 1,162 to 2,385 s each on 8 vCPUs (AMD EPYC).", "CCSD(T) in a quadruple-zeta basis, in PySCF, 12 runs (5 to 7 atoms): 1,233 to 4,499 s each on 16 vCPUs (AMD EPYC, Intel Xeon).", "ωB97X-D3(BJ) relaxations of a neutral species, with its vibrations, and its single points in four functionals and with spin–orbit coupling, and its ions at that structure, its Hartree–Fock orbitals and its dipole in small fields, in PySCF, 2 runs (1 to 3 atoms): 20 to 36 s each on 4 vCPUs (AMD EPYC).", "CCSD(T) in a quadruple-zeta basis, in PySCF, 6 runs (1 to 3 atoms): 6 to 10 s each on 4 vCPUs (AMD EPYC).", "ωB97X-D3(BJ) relaxations of a cation, with its vibrations, and its single points in four functionals and with spin–orbit coupling, in PySCF, 2 runs (1 to 3 atoms): 14 to 22 s each on 4 vCPUs (AMD EPYC).", "ωB97X-D3(BJ) relaxations of an anion, with its vibrations, and its single points in four functionals and with spin–orbit coupling, in PySCF, 2 runs (1 to 3 atoms): 13 to 26 s each on 4 vCPUs (AMD EPYC)."]}